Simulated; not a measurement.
{"film": "Ir", "face": "Ir(111)", "precursor": "Ir(CH2CHCH2)(CO)3", "co_reactants": ["HCHO"], "about": "A calculated cycle of thermal atomic layer deposition (ALD), in growth on one face of the film itself, so it says nothing of nucleation on another material. Its values are calculated, and use a measurement only where they say so. The precursor and the process may never have been tried, and volatility wasn't calculated. * marks an adsorbed species, (g) a gas and (s) a solid. Formulas show which atoms are joined, and no multiple bonds.", "caveat": "In rev-vdW-DF2's tests of this slab with Cl, CO and an adatom, a finer k-mesh than the energies' moved an energy of adsorption by up to 0.02 eV (1.0%), a wider cell (where the site was the same) by 0.05 eV (2.3%), and more held layers by 0.06 eV (2.9%), where the percentages are of those energies' mean size.", "series": ["Thermal ALD on Ir(111) with HCHO, in which the metal's precursor changes", "Thermal ALD on Ir(111) from Ir(CH2CHCH2)(CO)3, in which the co-reactant changes", "Thermal ALD from Ir(CH2CHCH2)(CO)3 and HCHO, in which the film or its face changes"], "method": {"slab": "The slab was cut from the crystal at rev-vdW-DF2's lattice (a = 3.859 Å), and is 11.1 Å thick, with its lowest 67% of atoms held.", "dft": "Plane-wave PAW DFT in our DFT code. Each adsorbed fragment and each step was calculated alone on a slab about 11 to 14 Å wide. Learned potentials proposed poses and paths, and rev-vdW-DF2 gave the structures and the adsorbates' harmonic vibrations. r²SCAN+rVV10, optB88-vdW and RPBE are single points on those. optB88-vdW is close kin to rev-vdW-DF2, so their agreement shows little. RPBE has no dispersion, and can leave a molecule unbound on those structures, which acts as a false barrier to its landing, so its kinetics means little for bulky precursors.", "network": "The steps were listed by rule: the loss of each ligand, the scissions of small fragments, chosen transfers of H and of ligands, and the ways to volatile products. A step outside that list may be faster. A metal complex or silane that any of our cycles doses is taken only in the pose in which it lands, even where a step makes it on the face. Some have a form that is lower by 0.2 to about 2 eV, so such a step can be far too slow. A larger ligand breaks down only by the one or two routes that a rough search with the learned potential PET-MAD found easiest, and takes H in one order. That choice matters: for one Ru precursor, adding other cycles' carbon fragments cut the growth 7 to 600 times, and the precursor's own deposition thousands of times.", "rates": "Harmonic transition-state theory, on the adsorbates' own modes less a saddle's lowest, with those under 50 cm⁻¹ raised to that, and ideal gases with their full entropy. There's no tunnelling, and equivalent paths count once. Diffusion and a molecule's landing in its adsorbed state are assumed to have no barrier. An atom joins or leaves a solid, with no barrier, as a bare adatom. On a flat face a lone one usually lies well above the solid, so the last ligand may leave more easily at a real step or island. A metal atom can also do so with one of the face's O, as at a kink, and in a further run with one halogen. Either can give etching, which may or may not be real. Where DFT's layers of a compound film's own elements, or of Al or Zn, gather into islands, atoms also pass straight between those and the solids, which can speed etching as well as growth, though a step's values are a lone adatom's. Other atoms first have to leave theirs.", "simulation": "Our own mean-field rate equations, with 15 sites a nm² and nothing fitted to measurements, ran from the clean face for up to 100 cycles. Residues can go on building up for thousands, so even a growth that isn't marked as still changing may later fall, or stop. By-products never return, one with a metal, Si or B but no C or H leaves no faster than its vapour pressure in that functional allows (where it isn't also a reactant, and the calculated solids and 100 Pa of O2 can make it up; RPBE's is often many powers of ten above the others', and can give false etching), and the face keeps its structure. In a cycle, residues stay on top and block the face, and a solid that their chemical potentials favour is only noted. The precursor was also run by itself, on the steps that all its cycles on this face share, and once more with its metal's carbides, nitrides, oxides and phosphides free to grow and one atomic layer of the film within reach. Any carbon of its own can also become graphite, with no barrier, in a third such run, and in no other. In those three its own O, and its N except on a nitride, are crowded as its other fragments are. No other solid has a surface of its own, so the model can miss the growth of an oxide that ends a real window. The cycles ended sooner only where they repeated exactly, or were very slow to integrate. Any others are marked as still changing if their deposit varied by over 5% plus 0.005 atoms a nm² in the last 30, unless they swing. A swing's mean can depend on the time steps. Bare foreign adatoms that are under 1e-20 a site name no solid, unless the face also holds islands of them, or bare carbon chains.", "crowding": "A fragment's binding weakens as in DFT's layers of it, or of one with the same two or more atoms other than H, and steeply beyond the densest, which a small cell can make too sharp for a large ligand. Any other, and NH3, is raised by the layer's spreading pressure times its van der Waals footprint, and if it's volatile by at most its binding. Any attraction in DFT's layers is left out, unless single atoms gather into islands. A gas with a calculated vapour pressure counts as volatile above 1e-4 Pa, a sharp switch that can itself start or stop the growth. Only this cycle's own layers lend their curves, so another cycle on this face may crowd the same fragment differently. A molecule that may lie on top of the layer takes almost no room, so one that evaporates slowly can pile up past a layer. A metal complex's saddle is raised as its reactants are, and any other by the mean of its two sides. There are no hydrogen bonds between unlike species, so NH3 and H2O are hindered too much. In 5678 of our rev-vdW-DF2 calculations of a fragment or a saddle in a layer of another, made after this rule was chosen, the mean rise was 0.52 eV, and 0.80 eV by this rule, whose mean error was 0.50 eV (77% of the rises' mean size). 40% of those layers were of O, CO, Cl or F, and 75% on pure metals. A full layer can jam, since a step's products need their whole size in it, which can give a false lack of growth. Growth can be very sensitive to those sizes: making one residue 7% smaller cut one cycle's a hundredfold, and giving fragments that differ only in H their own sizes, in place of one, moved some onsets by over 200 K, in several functionals alike. The model also assumes that H crowds only H, that bare metal atoms crowd only each other, that a co-reactant's own O, N, halogen, Si, B, Al or Zn species crowd only each other (but for O beside a halide or oxide precursor), and that all the rest crowd each other. In DFT's layers those groups do crowd each other. The assumption stands in for a real layer's defects and for reactions on top of it, so the groups' amounts can add up to more than a real face holds. One further run has a single group. Where a layer was calculated in two cells, and its lone fragment binds more strongly in the wider one than in the narrower, that gain is left out, as is any smaller repulsion."}, "checks_against_measurements": ["This model missed our pass mark against published processes (70% of each outcome right, and temperatures within 50 K, better than guessing their median and 75% in order). So did an earlier version, whose cases guided its changes. It ran at its own doses, on flat faces, and is fitted to no case, but wasn't built blind to any. Growth counted, self-limited or not, at any temperature that the paper tried, unless one foreign solid stayed favoured. The figures are rev-vdW-DF2's. Its new cases are too few for a pass. Of 6 processes that grew the metal, it grew it in 3, but all of those are just old cases with one more dose. In 6 that grew an oxide or a nitride, it grew no metal, but nothing else either. For 7 precursors, its temperatures of decomposition were a mean 219 K from the published ones (42% of the absolute temperature; +162 K with its sign), or 120 K (23%; +40 K) if their carbon can become graphite, against 85 K for guessing their median. Many of the published ones are only upper bounds, and one is disputed. On the old cases, which are no test of the changes, it grew the metal in 19 of the 24 that did (RPBE in 4, and rev-vdW-DF2 in 2 if every adsorbate crowds every other), and wrongly in 3 of the 11 that didn't. It was off by 78 K (16%; +58 K) in 18 lowest reported temperatures of growth, against 47 K for guessing, and by 267 K (50%; +255 K) in 8 of decomposition, or 126 K (24%; +37 K) with graphite, against 86 K. Temperatures outside 50 to 650 °C count as those ends, and without graphite 9 of the 15 precursors didn't decompose below 650 °C. Most of the processes that grew the metal burn the ligands of Ru, Rh or Ir, and none confirms the model's growth from a chloride, or of a silicide or an aluminide.", "Against the tabulated enthalpies of 26 whole reactions of 12 precursors (halides, carbonyls and RuO₄), for each molecule of precursor, the mean absolute error was 1.57 eV (47% of the mean size) in rev-vdW-DF2, 1.59 (47%) in r²SCAN+rVV10, 1.94 (57%) in optB88-vdW and 1.76 (52%) in RPBE. Every one was too far uphill in every method, so the methods' spread doesn't show this error. VASP repeated three of them in all but RPBE, and was a further 0.05 to 0.36 eV uphill (2% to 13% of the error). In rev-vdW-DF2, 93 differences between them of over 0.3 eV (5.1 on average) were 15% off, and 95% had the right sign. So rev-vdW-DF2 missed our pass mark (0.5 eV and 15%). For 3 that burn two precursors' ligands, the mean absolute error was 5.53 eV (8.9% of the mean size) in rev-vdW-DF2, 4.46 (7.1%) in r²SCAN+rVV10, 5.67 (9.1%) in optB88-vdW and 4.88 (7.8%) in RPBE. So rev-vdW-DF2 missed our pass mark (the same).", "Against 15 barriers of small molecules on Ru, Rh, Ir and NiAl, derived from measurements (three are those of functionals that match molecular beams, one of them RPBE), the mean absolute error was 0.41 eV (46% of the mean size) in rev-vdW-DF2, 0.50 (55%) in r²SCAN+rVV10, 0.35 (39%) in optB88-vdW and 0.16 (18%) in RPBE. On average rev-vdW-DF2 put the 7 from the gas 0.56 eV (77%) too low, the 5 splittings on the surface 0.29 eV (31%) too low and the 3 recombinations 0.28 eV (22%) too high. In rev-vdW-DF2, 29 differences between them of over 0.2 eV (0.87 on average) were 58% off, and 86% had the right sign. So rev-vdW-DF2 missed our pass mark (0.2 eV and 25%, with differences under 50% off and 85% right in sign). RPBE met it. Trends between faces are barely tested. No measured case had a halogen, a precursor or a large ligand, or was on Mo or a silicide.", "Against 9 binding energies of H, O and small molecules on Ru, Rh and Ir, derived from measurements, the mean absolute error was 0.33 eV (29% of the mean size) in rev-vdW-DF2, 0.49 (43%) in r²SCAN+rVV10, 0.33 (29%) in optB88-vdW and 0.29 (25%) in RPBE. In rev-vdW-DF2, all of them were too strong. RPBE's error is mostly that of NH₃ and two alkanes, which it binds too weakly or not at all. So rev-vdW-DF2 missed our pass mark (0.2 eV and 25%, with differences under 50% off and 85% right in sign). Trends between faces are barely tested. No measured case had a halogen, a precursor or a large ligand, or was on Mo or a compound."], "this_network": {"fragments": 53, "steps": {"with a saddle": 83, "with an estimated top": 1}, "layers": 11}, "how_steps_are_given": "Each functional's list is the reaction energy and the barrier (electronic, in eV), and log10 of the rate constant per second at 200, 300 and 400 °C. All are for the bare face, and count from reactants that lie apart, so crowding changes them. A rate is the constant times each reactant's coverage, and a landing's is for one site at its dose's pressure. The bonds and the prefactor are rev-vdW-DF2's, and the prefactor goes with the electronic barrier at 300 °C. The lists of fastest steps rank only scissions, chosen transfers and desorption, and not additions or most other reverse steps, which may be faster.", "cycle": {"simulation": "rev-vdW-DF2's at 250 °C", "outcome": "self-limited growth, with solid C favoured", "its last cycle's balance for each Ir atom, to two figures, without traces but with side reactions, which an endless supply of gas can make huge": "Ir(CH2CHCH2)(CO)3(g) + 4900 HCHO(g) → Ir(s) + 0.64 CH2CCH2(g) + 0.058 C2H4(g) + 0.48 C2H2(g) + 5000 CO(g) + 4900 H2(g)", "doubt": "On a real face they may stay, or react in another way.", "route": "One closed route along that cycle's net flows, for one unit of Ir. Others run beside it, so its net reaction needn't be the balance.", "net": {"reaction": "Ir(CH2CHCH2)(CO)3(g) + HCHO(g) → Ir(s) + CH2CCH2(g) + 4 CO(g) + 3/2 H2(g)", "electronic energy, and free energy at 200, 300 and 400 °C with each gas at 1 bar, in eV": {"rev-vdW-DF2": [3.67, 0.21, -0.41, -1.02], "r²SCAN+rVV10": [3.98, 0.51, -0.1, -0.72], "optB88-vdW": [3.52, 0.06, -0.56, -1.17], "RPBE": [3.42, -0.04, -0.66, -1.27]}, "agreement": "The functionals agree on the sign at 300 °C, where they differ by up to 0.56 eV, or 129% of its mean size.", "by_other_methods": {"about": "Enthalpy at 298 K, partly from measurement. The gases and the solid's free atoms are in each method, in Gaussians, with rev-vdW-DF2's vibrations. The atoms condense by their elements' measured enthalpies of sublimation (CRC Handbook, 2000), and a compound forms from its elements in rev-vdW-DF2. It has no spin–orbit coupling, whose lowering of a heavy atom would put deposition further downhill. No rate or simulation uses it. Against the tabulated enthalpies of 12 reductions of gaseous halides and oxides by H₂, the mean absolute error was 0.46 eV (20% of the mean size) in ωB97M-V, 0.55 (23%) in ωB97M(2) and 0.35 (15%) in CCSD(T). So ωB97M-V missed our pass mark (0.5 eV and 15%). On the 26 reactions by which the slabs' methods were checked, the mean absolute error was 0.72 eV (21% of the mean size) in ωB97M-V, 0.85 (25%) in ωB97M(2) and 0.32 (9.4%) in CCSD(T). On the 3 that burn ligands, the mean absolute error was 1.68 eV (2.7% of the mean size) in ωB97M-V, 1.68 (2.7%) in ωB97M(2) and 0.32 (2.1%) in CCSD(T) (on the 1 that gave a value). No scored case had Rh or Ir.", "enthalpy_at_25_°C_eV": {"CCSD(T)": 2.52, "ωB97M-V": 2.29, "ωB97M(2)": 3.22}}}, "doses": [{"dose": "Ir(CH2CHCH2)(CO)3", "sum": "Ir(CH2CHCH2)(CO)3(g) → Ir(s) + CHCHC* + 3 CO(g) + 3/2 H2(g)", "steps": [{"step": "Ir(CH2CHCH2)(CO)3(g) → Ir(CH2CHCH2)(CO)3*", "rev-vdW-DF2": [-3.91, 0.0, 3.7, 3.6, 3.6], "r²SCAN+rVV10": [-4.57, 0.0, 3.7, 3.6, 3.6], "optB88-vdW": [-3.78, 0.0, 3.7, 3.6, 3.6], "RPBE": [-1.8, 0.0, 3.7, 3.6, 3.6]}, {"step": "Ir(CH2CHCH2)(CO)3* → Ir(CH2CHCH)(CO)3* + H*", "rev-vdW-DF2": [0.03, 0.66, 7.8, 8.8, 9.5], "r²SCAN+rVV10": [-0.03, 0.59, 8.5, 9.4, 10.0], "optB88-vdW": [0.04, 0.77, 6.6, 7.8, 8.6], "RPBE": [0.11, 0.83, 6.0, 7.2, 8.2], "bonds_at_the_saddle": "C–H 1.47 Å", "log10_prefactor": 14.5}, {"step": "Ir(CH2CHCH)(CO)3* → Ir(CO)3* + CH2CHCH*", "rev-vdW-DF2": [-0.57, 0.0, 13.0, 13.1, 13.1], "r²SCAN+rVV10": [-0.59, 0.0, 13.0, 13.1, 13.1], "optB88-vdW": [-0.56, 0.04, 12.9, 12.9, 12.9], "RPBE": [-0.81, 0.0, 13.0, 13.1, 13.1], "bonds_at_the_saddle": "Ir–C 2.36 Å", "log10_prefactor": 13.1}, {"step": "Ir(CO)3* → Ir(CO)2* + CO*", "rev-vdW-DF2": [-0.28, 0.08, 12.1, 12.2, 12.3], "r²SCAN+rVV10": [-0.33, 0.08, 12.0, 12.2, 12.3], "optB88-vdW": [-0.31, 0.05, 12.4, 12.5, 12.6], "RPBE": [-0.39, 0.05, 12.4, 12.5, 12.6], "bonds_at_the_saddle": "Ir–C 2.45 Å", "log10_prefactor": 12.9}, {"step": "Ir(CO)2* → Ir(CO)* + CO*", "rev-vdW-DF2": [-0.04, 0.29, 9.3, 9.8, 10.2], "r²SCAN+rVV10": [-0.11, 0.22, 10.0, 10.4, 10.7], "optB88-vdW": [-0.03, 0.3, 9.2, 9.7, 10.1], "RPBE": [0.04, 0.43, 7.8, 8.6, 9.2], "bonds_at_the_saddle": "Ir–C 2.98 Å", "log10_prefactor": 12.4}, {"step": "CH2CHCH* → CH2CHC* + H*", "rev-vdW-DF2": [-0.2, 0.31, 10.7, 11.1, 11.4], "r²SCAN+rVV10": [-0.25, 0.27, 11.2, 11.5, 11.8], "optB88-vdW": [-0.16, 0.38, 10.0, 10.6, 11.0], "RPBE": [-0.17, 0.35, 10.4, 10.9, 11.2], "bonds_at_the_saddle": "C–H 1.50 Å", "log10_prefactor": 13.9}, {"step": "CH2CHC* → CHCHC* + H*", "rev-vdW-DF2": [0.11, 0.71, 6.8, 7.9, 8.7], "r²SCAN+rVV10": [0.0, 0.63, 7.6, 8.6, 9.3], "optB88-vdW": [0.18, 0.81, 5.6, 7.0, 7.9], "RPBE": [0.2, 0.8, 5.8, 7.1, 8.0], "bonds_at_the_saddle": "C–H 1.46 Å", "log10_prefactor": 14.1}, {"step": "Ir(CO)* → Ir* + CO*", "rev-vdW-DF2": [0.11, 0.48, 7.4, 8.2, 8.8], "r²SCAN+rVV10": [0.08, 0.45, 7.6, 8.4, 9.0], "optB88-vdW": [0.12, 0.52, 6.9, 7.9, 8.5], "RPBE": [0.26, 0.73, 4.7, 6.0, 7.0], "bonds_at_the_saddle": "Ir–C 2.27 Å", "log10_prefactor": 12.4}, {"step": "CO* → CO(g)", "times": "3", "rev-vdW-DF2": [2.18, 2.18, -6.5, -2.7, 0.0], "r²SCAN+rVV10": [2.43, 2.43, -9.2, -4.8, -1.8], "optB88-vdW": [2.13, 2.13, -6.0, -2.3, 0.4], "RPBE": [1.8, 1.8, -2.5, 0.7, 2.9], "log10_prefactor": 16.5}, {"step": "2 H* → H2*", "times": "3/2", "rev-vdW-DF2": [0.96, 1.01, 4.0, 6.0, 7.3], "r²SCAN+rVV10": [1.18, 1.19, 2.2, 4.4, 6.0], "optB88-vdW": [0.88, 0.95, 4.7, 6.5, 7.8], "RPBE": [0.77, 0.93, 4.9, 6.7, 7.9], "bonds_at_the_saddle": "H–H 0.76 Å", "log10_prefactor": 14.9}, {"step": "H2* → H2(g)", "times": "3/2", "rev-vdW-DF2": [0.05, 0.05, 11.1, 11.0, 11.0], "r²SCAN+rVV10": [0.06, 0.06, 11.0, 10.9, 10.9], "optB88-vdW": [0.06, 0.06, 11.0, 10.9, 10.9], "RPBE": [-0.02, 0.0, 11.8, 11.6, 11.5], "log10_prefactor": 11.4}, {"step": "Ir* → Ir(s)", "reaction_energy_eV": {"rev-vdW-DF2": -1.83, "r²SCAN+rVV10": -1.93, "optB88-vdW": -1.73, "RPBE": -1.72}}]}, {"dose": "HCHO", "sum": "HCHO(g) + CHCHC* → CH2CCH2(g) + CO(g)", "steps": [{"step": "HCHO(g) → HCHO*", "rev-vdW-DF2": [-1.08, 0.0, 5.2, 5.1, 5.1], "r²SCAN+rVV10": [-1.33, 0.0, 5.2, 5.1, 5.1], "optB88-vdW": [-1.03, 0.0, 5.2, 5.1, 5.1], "RPBE": [-0.27, 0.0, 2.5, 2.3, 2.1]}, {"step": "HCHO* → HCO* + H*", "rev-vdW-DF2": [-0.62, 0.18, 11.6, 11.8, 12.0], "r²SCAN+rVV10": [-0.71, 0.21, 11.3, 11.6, 11.8], "optB88-vdW": [-0.61, 0.2, 11.4, 11.7, 11.9], "RPBE": [-0.69, 0.14, 12.0, 12.2, 12.3], "bonds_at_the_saddle": "C–H 1.15 Å", "log10_prefactor": 13.5}, {"step": "HCO* → CO* + H*", "rev-vdW-DF2": [-1.07, 0.51, 8.8, 9.6, 10.2], "r²SCAN+rVV10": [-1.16, 0.61, 7.7, 8.8, 9.5], "optB88-vdW": [-1.07, 0.5, 8.9, 9.7, 10.3], "RPBE": [-1.24, 0.36, 10.4, 10.9, 11.3], "bonds_at_the_saddle": "C–H 1.18 Å", "log10_prefactor": 14.1}, {"step": "CO* → CO(g)", "values": "as above"}, {"step": "CHCHC* + H* → CH2CHC*", "rev-vdW-DF2": [-0.11, 0.59, 6.6, 7.7, 8.4], "r²SCAN+rVV10": [0.0, 0.63, 6.2, 7.4, 8.2], "optB88-vdW": [-0.18, 0.63, 6.2, 7.3, 8.2], "RPBE": [-0.2, 0.6, 6.5, 7.6, 8.4], "bonds_at_the_saddle": "C–H 1.46 Å", "log10_prefactor": 12.9}, {"step": "CH2CHC* + H* → CH2CHCH*", "rev-vdW-DF2": [0.2, 0.51, 7.6, 8.5, 9.2], "r²SCAN+rVV10": [0.25, 0.52, 7.5, 8.5, 9.1], "optB88-vdW": [0.16, 0.54, 7.3, 8.3, 9.0], "RPBE": [0.17, 0.51, 7.6, 8.5, 9.2], "bonds_at_the_saddle": "C–H 1.50 Å", "log10_prefactor": 13.0}, {"step": "CH2CHCH* + H* → CH2CHCH2*", "rev-vdW-DF2": [0.1, 0.58, 6.6, 7.7, 8.5], "r²SCAN+rVV10": [0.18, 0.61, 6.3, 7.4, 8.2], "optB88-vdW": [0.02, 0.6, 6.3, 7.5, 8.3], "RPBE": [0.01, 0.58, 6.6, 7.7, 8.4], "bonds_at_the_saddle": "C–H 1.47 Å", "log10_prefactor": 12.8}, {"step": "CH2CHCH2* → CH2CCH2* + H*", "rev-vdW-DF2": [-0.05, 0.4, 9.6, 10.1, 10.5], "r²SCAN+rVV10": [-0.11, 0.35, 10.1, 10.6, 10.9], "optB88-vdW": [0.02, 0.51, 8.5, 9.2, 9.7], "RPBE": [0.02, 0.49, 8.7, 9.4, 9.8], "bonds_at_the_saddle": "C–H 1.49 Å", "log10_prefactor": 13.6}, {"step": "CH2CCH2* → CH2CCH2(g)", "rev-vdW-DF2": [2.66, 2.66, -9.6, -4.8, -1.5], "r²SCAN+rVV10": [3.03, 3.03, -13.5, -8.1, -4.3], "optB88-vdW": [2.51, 2.51, -8.1, -3.6, -0.4], "RPBE": [1.57, 1.57, 2.0, 4.7, 6.6], "log10_prefactor": 18.5}]}]}, "competing_reactions": {"fastest_steps_of_each_reactant_and_ligand": {"Ir(CH2CHCH2)(CO)3*": [{"step": "Ir(CH2CHCH2)(CO)3* → Ir(CH2CHCH2)(CO)2* + CO*", "rev-vdW-DF2": [-0.74, 0.07, 12.3, 12.5, 12.6], "r²SCAN+rVV10": [-0.82, 0.09, 12.2, 12.3, 12.4], "optB88-vdW": [-0.81, 0.05, 12.5, 12.6, 12.7], "RPBE": [-1.06, 0.0, 13.0, 13.1, 13.1], "bonds_at_the_saddle": "Ir–O 2.81 Å", "log10_prefactor": 13.1}, {"step": "Ir(CH2CHCH2)(CO)3* → Ir(CH2CCH2)(CO)3* + H*", "rev-vdW-DF2": [-0.28, 0.44, 10.2, 10.7, 11.2], "r²SCAN+rVV10": [-0.32, 0.4, 10.6, 11.1, 11.5], "optB88-vdW": [-0.25, 0.51, 9.4, 10.1, 10.6], "RPBE": [-0.18, 0.52, 9.3, 10.0, 10.6], "bonds_at_the_saddle": "C–H 1.44 Å", "log10_prefactor": 14.6}, {"step": "Ir(CH2CHCH2)(CO)3* → Ir(CH2CHCH)(CO)3* + H*", "values": "as above"}, {"step": "Ir(CH2CHCH2)(CO)3* → Ir(CH2CHCH2)(CO)3(g)", "rev-vdW-DF2": [3.91, 3.91, -20.9, -13.8, -8.8], "r²SCAN+rVV10": [4.57, 4.57, -27.9, -19.6, -13.7], "optB88-vdW": [3.78, 3.78, -19.6, -12.7, -7.8], "RPBE": [1.8, 1.8, 1.6, 4.8, 7.0], "log10_prefactor": 20.6}], "HCHO*": [{"step": "HCHO* → HCO* + H*", "values": "as above"}, {"step": "HCHO* → HCHO(g)", "rev-vdW-DF2": [1.08, 1.08, 7.0, 8.8, 10.0], "r²SCAN+rVV10": [1.33, 1.33, 4.3, 6.6, 8.1], "optB88-vdW": [1.03, 1.03, 7.5, 9.2, 10.4], "RPBE": [0.27, 0.27, 13.0, 13.1, 13.1], "log10_prefactor": 18.3}, {"step": "HCHO* → CH2* + O*", "rev-vdW-DF2": [-0.17, 0.98, 3.4, 5.2, 6.4], "r²SCAN+rVV10": [-0.21, 1.03, 2.9, 4.8, 6.1], "optB88-vdW": [-0.15, 0.95, 3.8, 5.5, 6.6], "RPBE": [-0.14, 0.98, 3.5, 5.2, 6.4], "bonds_at_the_saddle": "C–O 2.16 Å", "log10_prefactor": 13.8}], "CH2CHCH2*": [{"step": "CH2CHCH2* → CH2CCH2* + H*", "values": "as above"}, {"step": "CH2CHCH2* → CH2CHCH* + H*", "rev-vdW-DF2": [-0.1, 0.47, 8.6, 9.2, 9.7], "r²SCAN+rVV10": [-0.18, 0.43, 9.0, 9.6, 10.0], "optB88-vdW": [-0.02, 0.59, 7.3, 8.2, 8.8], "RPBE": [-0.01, 0.57, 7.5, 8.3, 8.9], "bonds_at_the_saddle": "C–H 1.47 Å", "log10_prefactor": 13.3}], "CO*": [{"step": "CO* → CO(g)", "values": "as above"}, {"step": "CO* → C* + O*", "rev-vdW-DF2": [1.25, 3.12, -20.5, -14.8, -10.8], "r²SCAN+rVV10": [1.18, 3.24, -21.8, -15.9, -11.8], "optB88-vdW": [1.36, 3.23, -21.7, -15.8, -11.7], "RPBE": [1.66, 3.49, -24.5, -18.1, -13.6], "bonds_at_the_saddle": "C–O 1.82 Å", "log10_prefactor": 12.6}]}, "the_precursor_alone": {"about": "One dose and purge of the precursor on the clean face at 400 °C, in rev-vdW-DF2's simulation.", "gases_given_off_less_taken_up_per_nm2": {"CO(g)": 3800, "C2H2(g)": 1600, "Ir(CH2CHCH2)(CO)3(g)": -1300, "H2(g)": 1200, "CH2CCH2(g)": 240, "C2H4(g)": 0.15}, "left_on_each_nm2": {"CHCHC*": 2.7, "C*": 0.86, "C2*": 0.42, "CHC*": 0.088}, "one_of_its_routes": "Ir(CH2CHCH2)(CO)3(g) → Ir(s) + 3/2 C2H2(g) + 3 CO(g) + H2(g)", "steps": [{"step": "Ir(CH2CHCH2)(CO)3(g) → Ir(CH2CHCH2)(CO)3*", "values": "as above"}, {"step": "Ir(CH2CHCH2)(CO)3* → Ir(CH2CHCH2)(CO)2* + CO*, with no saddle by assumption", "note": "Many starts of Ir(CH2CHCH2)(CO)3* fell apart as they relaxed on the learned potential PET-MAD, so the simulation lets it split and rejoin with no saddle, beside any path that has one. DFT didn't test that.", "reaction_energy_eV": {"rev-vdW-DF2": -0.74, "r²SCAN+rVV10": -0.82, "optB88-vdW": -0.81, "RPBE": -1.06}}, {"step": "Ir(CH2CHCH2)(CO)2* → Ir(CH2CHCH2)(CO)* + CO*", "rev-vdW-DF2": [-0.3, 0.28, 10.2, 10.7, 11.1], "r²SCAN+rVV10": [-0.33, 0.27, 10.3, 10.8, 11.1], "optB88-vdW": [-0.31, 0.24, 10.5, 11.0, 11.3], "RPBE": [-0.46, 0.19, 11.1, 11.5, 11.7], "bonds_at_the_saddle": "Ir–C 3.12 Å", "log10_prefactor": 13.2}, {"step": "Ir(CH2CHCH2)(CO)* → Ir(CH2CHCH2)* + CO*", "rev-vdW-DF2": [-0.16, 0.22, 10.5, 10.9, 11.2], "r²SCAN+rVV10": [-0.19, 0.19, 10.8, 11.2, 11.4], "optB88-vdW": [-0.18, 0.19, 10.7, 11.1, 11.3], "RPBE": [-0.32, 0.18, 10.9, 11.2, 11.4], "bonds_at_the_saddle": "Ir–C 2.68 Å", "log10_prefactor": 12.8}, {"step": "Ir(CH2CHCH2)* → Ir(CH2CHCH)* + H*", "rev-vdW-DF2": [0.27, 0.88, 4.0, 5.5, 6.5], "r²SCAN+rVV10": [0.2, 0.84, 4.5, 5.8, 6.8], "optB88-vdW": [0.33, 0.98, 3.0, 4.6, 5.7], "RPBE": [0.59, 1.18, 0.8, 2.8, 4.2], "bonds_at_the_saddle": "C–H 1.45 Å", "log10_prefactor": 13.2}, {"step": "Ir(CH2CHCH)* → Ir* + CH2CHCH*", "rev-vdW-DF2": [0.17, 0.84, 3.4, 4.9, 6.0], "r²SCAN+rVV10": [0.16, 0.88, 3.0, 4.6, 5.7], "optB88-vdW": [0.22, 0.88, 3.0, 4.6, 5.7], "RPBE": [0.46, 1.17, 0.0, 2.1, 3.6], "bonds_at_the_saddle": "Ir–C 2.78 Å", "log10_prefactor": 12.3}, {"step": "CH2CHCH* → CH2CHC* + H*", "values": "as above"}, {"step": "CH2CHC* → CHCHC* + H*", "values": "as above"}, {"step": "CHCHC* → CHC* + CH*", "rev-vdW-DF2": [0.0, 1.27, 0.6, 2.9, 4.5], "r²SCAN+rVV10": [-0.08, 1.32, 0.2, 2.5, 4.1], "optB88-vdW": [0.05, 1.3, 0.4, 2.7, 4.3], "RPBE": [0.01, 1.29, 0.5, 2.8, 4.4], "bonds_at_the_saddle": "C–C 2.00 Å", "log10_prefactor": 14.1}, {"step": "CHC* + H* → C2H2*", "rev-vdW-DF2": [-0.56, 0.78, 5.0, 6.4, 7.4], "r²SCAN+rVV10": [-0.46, 0.82, 4.5, 6.0, 7.1], "optB88-vdW": [-0.61, 0.83, 4.4, 5.9, 7.0], "RPBE": [-0.61, 0.81, 4.7, 6.1, 7.1], "bonds_at_the_saddle": "C–H 1.48 Å", "log10_prefactor": 13.2}, {"step": "CO* → CO(g)", "times": "3", "values": "as above"}, {"step": "2 CH* → C2H2*", "times": "1/2", "rev-vdW-DF2": [0.63, 1.26, -0.6, 1.8, 3.5], "r²SCAN+rVV10": [0.71, 1.31, -1.2, 1.3, 3.0], "optB88-vdW": [0.56, 1.23, -0.3, 2.0, 3.6], "RPBE": [0.58, 1.23, -0.3, 2.0, 3.6], "bonds_at_the_saddle": "C–C 2.33 Å", "log10_prefactor": 12.9}, {"step": "C2H2* → C2H2(g)", "times": "3/2", "rev-vdW-DF2": [3.06, 3.06, -14.7, -9.2, -5.3], "r²SCAN+rVV10": [3.38, 3.38, -18.1, -12.0, -7.7], "optB88-vdW": [2.89, 2.89, -13.0, -7.7, -4.0], "RPBE": [2.31, 2.31, -6.8, -2.6, 0.3], "log10_prefactor": 17.7}, {"step": "2 H* → H2*", "values": "as above"}, {"step": "H2* → H2(g)", "values": "as above"}, {"step": "Ir* → Ir(s)", "values": "as above"}]}, "by_thermodynamics": {"about": "Each reactant's most favourable overall reaction by itself or with the film, whatever its rate, among the calculated solids and this network's gases, by rev-vdW-DF2's free energy at 300 °C.", "Ir(CH2CHCH2)(CO)3": {"reaction": "Ir(CH2CHCH2)(CO)3(g) → Ir(s) + 13/4 C(s) + 3/2 CO2(g) + 5/4 CH4(g)", "electronic energy, and free energy at 200, 300 and 400 °C with each gas at 1 bar, in eV": {"rev-vdW-DF2": [-3.53, -4.22, -4.36, -4.49], "r²SCAN+rVV10": [-3.64, -4.33, -4.47, -4.6], "optB88-vdW": [-3.45, -4.14, -4.28, -4.41], "RPBE": [-2.73, -3.43, -3.56, -3.69]}, "agreement": "The functionals agree on the sign at 300 °C, where they differ by up to 0.91 eV, or 22% of its mean size."}, "HCHO": {"reaction": "HCHO(g) → 1/2 CO2(g) + 1/2 CH4(g)", "electronic energy, and free energy at 200, 300 and 400 °C with each gas at 1 bar, in eV": {"rev-vdW-DF2": [-1.35, -1.21, -1.19, -1.17], "r²SCAN+rVV10": [-1.45, -1.31, -1.29, -1.28], "optB88-vdW": [-1.33, -1.19, -1.17, -1.15], "RPBE": [-1.36, -1.22, -1.21, -1.19]}, "agreement": "The functionals agree on the sign at 300 °C, where they differ by up to 0.12 eV, or 10% of its mean size."}}, "decomposition_in_the_gas": {"method": "Single points in Gaussian bases in our DFT code, on PBE0-D3(BJ) structures, for the single steps that a search with the learned potential OrbMol-v2 found likeliest. Saddles have transition-state theory's rates, and bonds that break without one a ceiling, from rejoining at every collision. Surfaces, chains and routes of several steps aren't counted, and can be far faster. Against 5 measured rates of silanes' and aluminium alkyls' eliminations at high pressure, the rates were off by a mean factor of 18.1 in ωB97M-V, 19.8 in PBE0-D3(BJ) and 86.0 in r²SCAN-D4. So ωB97M-V missed our pass mark (tenfold, with differences under 50% off and 85% right in sign). No transition metal's rate was checked, nor the slowing at low pressure. These rates aren't in the simulation.", "Ir(CH2CHCH2)(CO)3": {"fastest_at_400_°C": "Ir(CH2CHCH2)(CO)3 → Ir(CH2CHCH2)(CO)2 + CO", "log10 of a ceiling on the calculated channels' forward rate per second at 200, 300 and 400 °C": {"ωB97M-V": [6.3, 6.6, 6.7], "PBE0-D3(BJ)": [5.6, 6.2, 6.6], "r²SCAN-D4": [5.3, 6.1, 6.5], "ωB97M(2)": [5.9, 6.4, 6.7], "CCSD(T)": [6.3, 6.7, 6.7]}}, "HCHO": {"fastest_at_400_°C": "HCHO → CO + H2", "log10 of the calculated channels' forward rate per second at 200, 300 and 400 °C": {"ωB97M-V": [-27.2, -20.6, -16.0], "PBE0-D3(BJ)": [-26.6, -20.1, -15.5], "r²SCAN-D4": [-25.1, -18.9, -14.5], "ωB97M(2)": [-28.1, -21.3, -16.5], "CCSD(T)": [-27.1, -20.5, -15.9]}}}}, "simulated_growth": {"about": "Simulated every 25 °C. Growth is the metal's atoms a nm² in the last cycle, and counts from 0.15. It's unlimited, as in chemical vapour deposition, if it's over 30 or if a dose of the precursor by itself still deposits over a quarter as much after 200 to 1,900 s of it, on the shared steps, which lack any traps or routes that this cycle's add. That deposit may then still be changing, by tenfold or more. What one reactant deposits otherwise is named at about that share, and etching is a net loss of the metal. Such rates assume an endless supply of gas. Self-limited growth needn't be saturated, since the cycle may clear the residues that stop a reactant by itself. A window is where growth is self-limited, the metal's share of the deposit is within 9 at.% of the film's, the precursor doesn't go on depositing with its residues, and no foreign solid is named. One is named only if it's favoured at the end of every dose (in unlimited growth, of the precursor's), among the elements and the incomplete set of compounds, nearly all binary, that were calculated. The face also has to hold over one atom a nm² of each of its foreign elements, even if only in whole ligands, so a solid may be favoured within a window too. Of several, the one that gains most for each of its atoms is named, though another may be more stable. Where the cycles swing, and no solid passes that test in all of them, one that passes it in over half of them is named. All four functionals put every checked deposition from a halide, a carbonyl or RuO4 too far uphill, by about half of its enthalpy's mean size, so a lack of growth, or etching, may be false even where they agree.", "doubt": "The precursor's carbon has no sink in the model's main runs, so any that stays shuts the face, and limits the growth by assumption. A lack of deposition by the precursor alone, or a window's upper end, is therefore no sign that it's stable. In the other limit, if its carbon can also become graphite with no barrier, which may be too easy, the precursor alone first goes on depositing at 75 °C in rev-vdW-DF2. Only thresholds tell the two apart, so it may still rise in step with the dose. Such swings need the model's uniform layer, and may not be real.", "rev-vdW-DF2": {"°C": [200, 300, 350, 400], "Ir in a cycle": [1300], "Ir from the precursor alone, with no sink for its carbon": [140, 1300], "Ir from the precursor alone, if its residues can form solids, and its carbon graphite, with no barrier": [1400], "C left in broken ligands by its first dose": [11, 10], "at_75_°C_where_the_cycles_give_no_growth": {"most_limiting_step": "CO* → CO(g), in the dose and purge of HCHO. Its barrier on the bare face is 2.18 eV. Made ten times faster both ways, it raises the growth a few cycles later from 0.072 to 0.31, the most of 10 tried that pile up no residue. Over the last 20 of 200 more cycles the mean growth is 0.31 with that haste, and 0.072 without."}}, "r²SCAN+rVV10": {"°C": [200, 300, 350, 400], "Ir in a cycle": [0.017, 5.4, 220], "Ir from the precursor alone, with no sink for its carbon": [5.4, 22, 210], "Ir from the precursor alone, if its residues can form solids, and its carbon graphite, with no barrier": [220], "where_the_layer_swings_from_cycle_to_cycle_so_that_the_last_ones'_mean_is_given": "250 °C", "at_100_°C_where_the_cycles_give_no_growth": {"left_on_each_nm2": {"CO*": 8.6, "H*": 3.5, "Ir(CO)3*": 0.54}, "most_limiting_step": "CO* → CO(g), in the dose and purge of HCHO. Its barrier on the bare face is 2.43 eV. Made ten times faster both ways, it raises the growth a few cycles later from 0.017 to 0.075, the most of 12 tried that pile up no residue. Over the last 20 of 200 more cycles the mean growth is 0.067 with that haste, and 0.017 without."}}, "optB88-vdW": {"°C": [200, 300, 350, 400], "Ir in a cycle": [1400], "Ir from the precursor alone, with no sink for its carbon": [170, 1400], "Ir from the precursor alone, if its residues can form solids, and its carbon graphite, with no barrier": [1400], "C left in broken ligands by its first dose": [11, 9.3], "at_50_°C_where_the_cycles_give_no_growth": {"most_limiting_step": "Ir(CO)* → Ir* + CO*, in the dose and purge of Ir(CH2CHCH2)(CO)3. Its barrier on the bare face is 0.52 eV. Made ten times faster both ways, it raises the growth a few cycles later from 0.00072 to 0.0066, the most of 11 tried that pile up no residue. Over the last 20 of 200 more cycles the mean growth is 0.007 with that haste, and 0.0022 without. It makes a bare adatom, which real growth may not need."}}, "RPBE": {"outcomes": {"50 to 150 °C": "no growth of Ir, with solid C favoured", "175 to 200 °C": "self-limited growth, with solid C favoured", "225 to 650 °C": "unlimited growth, with solid C favoured"}, "°C": [200, 300, 350, 400], "Ir in a cycle": [0, 3.5, 6.2, 41, 340, 1900], "Ir from the precursor alone, with no sink for its carbon": [0, 0, 0.46, 5.9, 41, 340, 1900], "Ir from the precursor alone, if its residues can form solids, and its carbon graphite, with no barrier": [0, 0, 0.48, 6.0, 40, 360, 2300], "where_the_layer_swings_from_cycle_to_cycle_so_that_the_last_ones'_mean_is_given": "175 °C", "C left in broken ligands by its first dose": [0, 0.75, 4.4, 4.0, 3.9], "at_150_°C_where_the_cycles_give_no_growth": {"left_on_each_nm2": {"Ir(CH2CHCH2)*": 3.8, "CHCHC*": 0.15}, "most_limiting_step": "Ir(CH2CCH2)* → Ir* + CH2CCH2*, in the dose and purge of HCHO. Its barrier on the bare face is 0.69 eV. Made ten times faster both ways, it raises the growth a few cycles later from 0.015 to 0.037, the most of 14 tried that pile up no residue. Over the last 20 of 200 more cycles the mean growth is 0.036 with that haste, and 0.015 without. It makes a bare adatom, which real growth may not need."}}}, "one_simulated_cycle": {"about": "Only the largest amounts are given.", "doses": [{"dose": "Ir(CH2CHCH2)(CO)3", "gases_given_off_less_taken_up": {"H2(g)": 6.7, "C2H2(g)": 2.5, "CH2CCH2(g)": 0.98}, "left_after_its_purge": {"CHCHC*": 3.9, "CCO*": 0.53, "C2*": 0.22}}, {"dose": "HCHO", "gases_given_off_less_taken_up": {"HCHO(g)": -27000, "CO(g)": 27000, "H2(g)": 27000, "CH2CCH2(g)": 2.5, "C2H4(g)": 0.32, "C2H2(g)": 0.07, "CH4(g)": 0.013}, "left_after_its_purge": {"CH*": 2.5, "CO*": 1.8, "C*": 1.2, "CCO*": 0.11}}]}, "simulated_window_up_to_400_°C": {"rev-vdW-DF2": "none", "r²SCAN+rVV10": "none", "optB88-vdW": "none", "RPBE": "none", "agreement": "No functional has one.", "rev-vdW-DF2, if every adsorbate crowds every other": "none", "self-limited growth, without the window's other conditions": {"rev-vdW-DF2": "225 to 250 °C", "r²SCAN+rVV10": "275 to 300 °C", "RPBE": "175 to 200 °C"}}}